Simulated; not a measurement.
{"capacitor": "A film of polar (Pca2₁) HfO₂ (001), 8 cation planes thick, at the polar bulk's lattice, between Ti-ended TiN(111) electrodes, with 1/2 O added and 1/2 H added for each outermost cation at the top face", "model": "It's a periodic stack at 0 K, which starts as one domain with abrupt, coherent interfaces, though the search may move their outermost anions. One slab of the electrode joins the film's top to the next image's bottom, which shorts the capacitor. The cell's area is 78.5 Å², each plane has 6 of the film's cations, and the electrodes are strained onto it. Unless a change is named, the film starts stoichiometric, with each face ending in half of a plane of O, one for each outermost cation. Polarisation is counted from the cubic fluorite's, with every O kept between its two planes of cations.", "method": "Plane-wave PAW DFT in VASP 6.6.1 at 520 eV, with 2 irreducible k-points, Gaussian smearing of 0.15 eV and no spin. For each face the learned potential PET-MAD proposed structures, from a basin-hopping search of the registry and the outermost atoms' places, at one orientation of the electrode. Where it found several low ones, they were ranked by three DFT steps each, in a film of 6 cation planes whose middle was held as in the bulk. The whole stack's atoms and its third cell vector were then relaxed in r²SCAN+rVV10, with PET-MAD proposing the steps. Every other method is a single point on that structure. A barrier is the distance from the Fermi level to the film's band edge, extrapolated to its outermost cations along the straight line of the electrostatic potential at its middle's atoms, whose slope is the field. In a polar (001) fluorite that line is fitted with a tail from each face, which falls to 31% a plane, so its field is the one that the middle would have without the faces' distortions. r²SCAN+rVV10's edges are those of a crystal that repeats the film's middle, on a Γ-centred mesh and without spin–orbit coupling. Each other method's edges are those, moved by its difference from r²SCAN+rVV10 in the bulk. r²SCAN+rVV10, PBEsol, LDA and RPBE, whose gaps are too small, are each self-consistent in the whole stack, as is TASK, whose gap is wider. The values with HSE06's edges keep r²SCAN+rVV10's potential and Fermi level in the stack. The polarisation is the Berry phase of the crystal that repeats the middle, and the displacement field adds the electrons' response to the film's field, by PBEsol's optical permittivity. A layer's offset is null where it lacks a fifth or more of the bulk's anions. A contact is a pair within 1.2 times the sum of its covalent radii, and isn't a bond where anions lie between two metals.", "known_errors": "These ideal interfaces miss our marks against measured ones, which are rough, oxidised and full of defects. Our 52 barriers with HSE06's edges are a mean of 0.6 eV (28%) off, counting three that we couldn't calculate as wholly wrong, and their changes between electrodes 0.47 eV (94%), with 71% of signs right. In GaN the Fermi level always came out too near the valence band, by up to 1.2 eV. In our own tests, HSE06 in the whole stack differed from its edges alone by a mean of 0.15 eV, and by up to 0.7 (25%). An electrode twice as thick moved two stacks' barriers by up to 0.07 eV (3%), and Quantum ESPRESSO matched VASP's PBEsol barriers to a mean of 0.01 eV (under 1%). The barriers' changes on switching also miss our mark. Eight are a mean of 0.7 eV (130%) from measured ones, which is worse than guessing no change. SrRuO₃'s screening length on BaTiO₃ is 2.1 and 3.4 times two measured ones. An electrode twice as thick moved two stacks' changes by 0.05 eV (14 and 10%). The four built-in voltages that we checked against measurements were a mean of 1.3 V (about 190%) off, and two had the wrong sign. These energies have no measured values to be checked against. Faces of nearly the same energy can have very different barriers, and the search can miss a lower one. Between HfO₂, Hf₀.₅Zr₀.₅O₂ and ZrO₂ on one electrode, beyond the usual shift between those films, 30% of the barriers differed by over 0.25 eV (14% of their mean), and the worst by 2.5 eV, which can reverse the change on switching. So such a difference may come from the face that was found, and not from the film or electrode.", "numerical_checks": {"polarised_upwards": "The relaxation took 8 DFT points, and left a largest force of 0.027 eV/Å. With the faces' tails fitted, r²SCAN+rVV10's voltage across the film, as the top's barrier less the bottom's, is 0.03 V, where a plain line gives -0.12. A single point with spin ended with moments of up to 0.27 µB, on Ti, and an energy 0.058 eV a cell lower. A finer k-mesh moves PBEsol's barriers by up to 0.011 eV (0.2% of its gap), and the voltage across the film from 0.098 to 0.093 V (by 5%). Spin moves r²SCAN+rVV10's barriers by up to 0.035 eV (0.7% of its gap), and the voltage across the film from 0.027 to 0.044 V (by 59%).", "polarised_downwards": "The relaxation took 9 DFT points, and left a largest force of 0.027 eV/Å. With the faces' tails fitted, r²SCAN+rVV10's voltage across the film, as the top's barrier less the bottom's, is -0.15 V, where a plain line gives -0.02. A single point with spin, repeated with a tighter tolerance as it hadn't settled, ended with no moment over 0.05 µB. A finer k-mesh moves PBEsol's barriers by up to 0.010 eV (0.2% of its gap), and the voltage across the film from -0.139 to -0.132 V (by 5%)."}, "the_film's_bulk": {"lattice": "stress-free", "atoms_in_its_cell": 12, "that_cell's_r²SCAN+rVV10_edges_A": [5.221, 5.012, 5.035], "angles_deg": [90.0, 90.0, 90.0], "gaps_eV": {"r²SCAN+rVV10": 4.95, "PBEsol": 4.36, "LDA": 4.28, "RPBE": 4.54, "TASK": 5.82, "HSE06": 6.12}, "the_polar_phase's_r²SCAN+rVV10_polarisation_across_the_film_uC_per_cm2": 54.8, "its_PBEsol_optical_permittivity": 5.0}, "the_electrodes": {"crystal": "rock-salt TiN", "face": "Ti-ended TiN(111)", "r²SCAN+rVV10_bulk_a_b_c_A": [4.222, 4.222, 4.222], "principal_strains_to_fit_the_film_percent": [1.0, 0.7], "atomic_planes": 7, "atoms_in_its_first_plane": {"Ti": 10}}, "on_switching": {"about": "Each polarity has its own lowest interfaces, so these include any change in their bonding or registry, which a real electrode may not follow. The effective screening length is ε₀ times the barrier's change over the displacement field's, and is negative where that bonding outweighs the imperfect screening.", "the_bottom_electrode": {"electron_barrier_with_the_polarisation_pointing_away_less_towards_it_eV": {"r²SCAN+rVV10": -0.15, "PBEsol": -0.17, "LDA": -0.17, "RPBE": -0.16, "TASK": -0.14, "the_methods_agree_in_sign": "yes", "PBEsol_on_a_finer_k-mesh": -0.16, "r²SCAN+rVV10_with_spin": -0.19}, "r²SCAN+rVV10_effective_screening_length_A": -0.012}, "the_top_electrode": {"electron_barrier_with_the_polarisation_pointing_away_less_towards_it_eV": {"r²SCAN+rVV10": -0.03, "PBEsol": -0.07, "LDA": -0.09, "RPBE": -0.05, "TASK": 0.04, "the_methods_agree_in_sign": "too close to tell", "PBEsol_on_a_finer_k-mesh": -0.07, "r²SCAN+rVV10_with_spin": -0.01}, "r²SCAN+rVV10_effective_screening_length_A": -0.002}, "built-in_voltage_as_the_top's_electron_barrier_less_the_bottom's_interpolated_to_no_displacement_field_V": {"r²SCAN+rVV10": -0.06, "PBEsol": -0.02, "LDA": -0.02, "RPBE": -0.03, "TASK": -0.08, "the_methods_agree_in_sign": "too close to tell"}, "mean_of_the_two_electron_barriers_upwards_less_downwards_eV": {"r²SCAN+rVV10": -0.06, "PBEsol": -0.05, "LDA": -0.04, "RPBE": -0.06, "TASK": -0.09, "the_methods_agree_in_sign": "too close to tell"}, "energy_polarised_upwards_less_downwards_J_per_m2": {"r²SCAN+rVV10": -0.31, "PBEsol": -0.34, "LDA": -0.37, "RPBE": -0.29, "the_methods_agree_in_sign": "yes", "PBEsol_on_a_finer_k-mesh": -0.34, "r²SCAN+rVV10_with_spin": -0.32}, "r²SCAN+rVV10_voltage_on_the_top_electrode_that_would_make_both_equally_stable_to_first_order_V": 0.28}, "what_the_change_does": {"about": "These are against the same capacitor with no change. The changed face was searched afresh, so they include any change in its reconstruction or registry, which can outweigh a small change's own effect. The O comes from O₂ and the H comes from H₂ at 0 K, with no zero-point energy or correction of the molecule's binding.", "without_the_change": "It stays polar, with 101% of the bulk's polarisation across its middle.", "polarised_upwards": {"outcome": "It stays polar, with 99% of the bulk's polarisation across its middle.", "shift_of_the_top's_electron_barrier_eV": {"r²SCAN+rVV10": -0.13, "PBEsol": -0.09, "LDA": -0.06, "RPBE": -0.1, "TASK": -0.18, "the_methods_agree_in_sign": "yes"}, "energy_of_the_change_eV_for_each_OH_added": {"r²SCAN+rVV10": -6.62, "PBEsol": -6.22, "LDA": -6.91, "RPBE": -5.32, "the_methods_agree_in_sign": "yes", "PBEsol_on_a_finer_k-mesh": -6.21, "r²SCAN+rVV10_with_spin": -6.62}}, "polarised_downwards": {"outcome": "It stays polar, with 101% of the bulk's polarisation across its middle.", "shift_of_the_top's_electron_barrier_eV": {"r²SCAN+rVV10": -0.04, "PBEsol": -0.02, "LDA": -0.01, "RPBE": -0.02, "TASK": -0.03, "the_methods_agree_in_sign": "too close to tell"}, "energy_of_the_change_eV_for_each_OH_added": {"r²SCAN+rVV10": -6.12, "PBEsol": -5.67, "LDA": -6.31, "RPBE": -4.85, "the_methods_agree_in_sign": "yes", "PBEsol_on_a_finer_k-mesh": -5.65, "r²SCAN+rVV10_with_spin": -6.1}}}, "polarised_upwards": {"outcome": "It stays polar, with 99% of the bulk's polarisation across its middle.", "between_the_outermost_cation_planes_A": 17.53, "barriers_at_the_bottom_and_top_eV": {"HSE06's edges on r²SCAN+rVV10's line-up": {"for_electrons": [1.53, 1.55], "for_holes": [4.62, 4.59]}, "r²SCAN+rVV10": {"for_electrons": [1.1, 1.13], "for_holes": [3.87, 3.84]}, "PBEsol": {"for_electrons": [0.92, 1.02], "for_holes": [3.47, 3.37]}, "LDA": {"for_electrons": [0.87, 0.98], "for_holes": [3.44, 3.33]}, "RPBE": {"for_electrons": [1.02, 1.09], "for_holes": [3.55, 3.48]}, "TASK": {"for_electrons": [1.49, 1.46], "for_holes": [4.36, 4.39]}, "PBEsol_on_a_finer_k-mesh": {"for_electrons": [0.93, 1.02], "for_holes": [3.46, 3.37]}, "r²SCAN+rVV10_with_spin": {"for_electrons": [1.07, 1.11], "for_holes": [3.9, 3.86]}}, "upward_field_in_the_film_MV_per_cm": {"r²SCAN+rVV10": 0.2, "PBEsol": 0.6, "LDA": 0.6, "RPBE": 0.4, "TASK": -0.2}, "r²SCAN+rVV10_in_the_middle": {"upward_polarisation_of_its_structure_at_no_field_uC_per_cm2": 54.1, "upward_displacement_field_uC_per_cm2": 54.2, "strain_across_the_film_percent": -0.1}, "r²SCAN+rVV10_cation_planes_from_the_bottom": {"height_A": [0.0, 2.49, 5.01, 7.52, 10.04, 12.55, 15.08, 17.53], "cations'_offset_above_their_layer's_anions_A": [null, 0.27, 0.28, 0.28, 0.29, 0.29, 0.29, 0.24], "that_offset_in_the_bulk_A": [0.29, 0.29, 0.29, 0.29, 0.29, 0.29, 0.29, 0.29], "states_at_the_Fermi_level_per_eV_and_cation": [0.24, 0.01, 0.0012, 0.0001, 7.1e-05, 0.00072, 0.01, 0.086], "cations'_mean_Bader_charge_e": [2.18, 2.65, 2.65, 2.66, 2.66, 2.65, 2.64, 2.41]}, "r²SCAN+rVV10_interfaces": {"bottom": {"outermost_cations_to_the_electrode's_first_plane_A": 2.77, "that_plane's_buckling_A": 0.16, "outermost_non-metals'_heights_beyond_those_cations_A": {"O": [1.37, 1.4, 1.48, 1.52, 1.66, 1.67]}, "contacts_from_the_film_to_the_electrode": [{"pair": "O–Ti", "per_nm2": 22.9, "shortest_and_mean_A": [2.07, 2.16]}, {"pair": "Hf–Ti", "per_nm2": 28.0, "shortest_and_mean_A": [2.93, 3.45]}], "Bader_charge_of_the_electrode's_nearer_half_e_per_nm2": 6.3, "outermost_non-metals'_mean_Bader_charges_e": {"O": -1.4}, "search": "PET-MAD relaxed 192 structures, and DFT tried 4. In J/m² over the chosen one they had 0.00, 0.01, 0.04, 0.10 in r²SCAN+rVV10, roughly, and 0.00, 0.03, 0.03, 0.12 on PET-MAD."}, "top": {"outermost_cations_to_the_electrode's_first_plane_A": 2.7, "that_plane's_buckling_A": 0.24, "outermost_non-metals'_heights_beyond_those_cations_A": {"H": [1.06, 1.07, 1.76], "O": [0.56, 0.61, 0.61, 0.68, 1.01, 1.18, 1.33, 1.56, 1.57]}, "contacts_from_the_film_to_the_electrode": [{"pair": "H–Ti", "per_nm2": 6.4, "shortest_and_mean_A": [1.79, 1.92]}, {"pair": "O–Ti", "per_nm2": 20.4, "shortest_and_mean_A": [1.99, 2.11]}, {"pair": "Hf–Ti", "per_nm2": 29.3, "shortest_and_mean_A": [2.82, 3.42]}], "Bader_charge_of_the_electrode's_nearer_half_e_per_nm2": 7.63, "outermost_non-metals'_mean_Bader_charges_e": {"H": -0.69, "O": -1.33}, "search": "PET-MAD relaxed 192 structures, and DFT tried 4. In J/m² over the chosen one they had 0.20, 0.23, 0.00, 0.11 in r²SCAN+rVV10, roughly, and -0.07, -0.00, 0.00, 0.03 on PET-MAD."}}, "r²SCAN+rVV10_structure": {"formula": "O99Hf48H3Ti40N30", "cell_A": [[5.221, 0.0, 0.0], [0.0, 15.035, 0.0], [-2.199, 4.506, 30.149]], "only_these_atoms_are_printed": "those from 0.7 Å inside the outermost cations' planes to 3.7 Å outside", "atoms_x_y_z_A": "Ti 0.81 5.70 -2.86; Ti 3.44 7.19 -2.84; Ti 3.36 4.18 -2.83; Ti 0.83 14.76 -2.78; Ti 0.67 2.68 -2.77; Ti 3.44 13.19 -2.77; Ti 3.35 1.16 -2.75; Ti 0.73 8.70 -2.73; Ti 3.41 10.21 -2.71; Ti 0.79 11.71 -2.71; O 1.72 7.12 -1.67; O 4.33 5.66 -1.66; O 1.64 1.29 -1.52; O 4.08 2.75 -1.48; O 1.48 4.16 -1.40; O 4.09 8.61 -1.37; Hf 2.47 2.64 -0.07; Hf 5.14 10.08 -0.02; Hf 2.55 12.65 -0.02; Hf 5.15 0.08 -0.01; Hf 2.60 7.72 0.05; Hf 5.21 5.06 0.07; Hf 2.53 0.38 17.31; Hf 5.12 12.40 17.36; Hf 0.22 7.68 17.55; Hf 2.81 5.08 17.57; Hf 0.07 2.77 17.70; Hf 2.81 9.95 17.72; O 4.29 1.12 18.10; O 1.14 5.99 18.15; O 3.77 6.73 18.15; O 1.19 11.10 18.21; O 1.69 1.77 18.54; H 3.64 3.60 18.59; H 1.86 8.37 18.61; O 3.71 11.59 18.71; O 4.55 9.06 18.86; O 0.28 13.40 19.10; O 2.80 14.47 19.11; H 0.36 4.01 19.29; Ti 3.83 1.19 20.11; Ti 3.80 7.21 20.12; Ti 1.20 5.68 20.14; Ti 1.21 11.71 20.21; Ti 1.12 8.76 20.23; Ti 3.80 13.16 20.26; Ti 3.82 4.13 20.30; Ti 1.20 14.69 20.31; Ti 1.22 2.67 20.33; Ti 3.80 10.21 20.34"}}, "polarised_downwards": {"outcome": "It stays polar, with 101% of the bulk's polarisation across its middle.", "between_the_outermost_cation_planes_A": 17.55, "barriers_at_the_bottom_and_top_eV": {"HSE06's edges on r²SCAN+rVV10's line-up": {"for_electrons": [1.68, 1.53], "for_holes": [4.47, 4.62]}, "r²SCAN+rVV10": {"for_electrons": [1.26, 1.1], "for_holes": [3.72, 3.87]}, "PBEsol": {"for_electrons": [1.08, 0.94], "for_holes": [3.31, 3.45]}, "LDA": {"for_electrons": [1.04, 0.89], "for_holes": [3.27, 3.42]}, "RPBE": {"for_electrons": [1.18, 1.04], "for_holes": [3.39, 3.53]}, "TASK": {"for_electrons": [1.63, 1.5], "for_holes": [4.22, 4.35]}, "PBEsol_on_a_finer_k-mesh": {"for_electrons": [1.09, 0.95], "for_holes": [3.31, 3.44]}}, "upward_field_in_the_film_MV_per_cm": {"r²SCAN+rVV10": -0.9, "PBEsol": -0.8, "LDA": -0.8, "RPBE": -0.8, "TASK": -0.7}, "r²SCAN+rVV10_in_the_middle": {"upward_polarisation_of_its_structure_at_no_field_uC_per_cm2": -55.5, "upward_displacement_field_uC_per_cm2": -55.9, "strain_across_the_film_percent": -0.1}, "r²SCAN+rVV10_cation_planes_from_the_bottom": {"height_A": [0.0, 2.45, 4.98, 7.49, 10.0, 12.52, 15.04, 17.55], "cations'_offset_above_their_layer's_anions_A": [null, -0.29, -0.29, -0.29, -0.29, -0.29, -0.28, -0.28], "that_offset_in_the_bulk_A": [-0.29, -0.29, -0.29, -0.29, -0.29, -0.29, -0.29, -0.29], "states_at_the_Fermi_level_per_eV_and_cation": [0.28, 0.018, 0.0015, 0.00012, 3.8e-05, 0.0003, 0.0034, 0.047], "cations'_mean_Bader_charge_e": [1.89, 2.64, 2.65, 2.66, 2.65, 2.65, 2.65, 2.59]}, "r²SCAN+rVV10_interfaces": {"bottom": {"outermost_cations_to_the_electrode's_first_plane_A": 2.6, "that_plane's_buckling_A": 0.25, "outermost_non-metals'_heights_beyond_those_cations_A": {"O": [0.43, 0.58, 0.59, 0.93, 1.1, 1.39]}, "contacts_from_the_film_to_the_electrode": [{"pair": "O–Ti", "per_nm2": 12.7, "shortest_and_mean_A": [1.97, 2.12]}, {"pair": "Hf–Ti", "per_nm2": 28.0, "shortest_and_mean_A": [2.84, 3.3]}], "Bader_charge_of_the_electrode's_nearer_half_e_per_nm2": 4.06, "outermost_non-metals'_mean_Bader_charges_e": {"O": -1.34}, "search": "PET-MAD relaxed 192 structures, and DFT tried 4. In J/m² over the chosen one they had 0.10, 0.14, 0.13, 0.00 in r²SCAN+rVV10, roughly, and -0.28, -0.27, -0.26, 0.00 on PET-MAD."}, "top": {"outermost_cations_to_the_electrode's_first_plane_A": 2.85, "that_plane's_buckling_A": 0.25, "outermost_non-metals'_heights_beyond_those_cations_A": {"H": [1.02, 1.47, 1.7], "O": [1.34, 1.45, 1.5, 1.56, 1.57, 1.62, 1.69, 1.71, 1.72]}, "contacts_from_the_film_to_the_electrode": [{"pair": "H–Ti", "per_nm2": 6.4, "shortest_and_mean_A": [1.85, 1.89]}, {"pair": "O–Ti", "per_nm2": 34.4, "shortest_and_mean_A": [2.03, 2.17]}, {"pair": "Hf–Ti", "per_nm2": 24.2, "shortest_and_mean_A": [3.02, 3.44]}], "Bader_charge_of_the_electrode's_nearer_half_e_per_nm2": 10.33, "outermost_non-metals'_mean_Bader_charges_e": {"H": -0.57, "O": -1.37}, "search": "PET-MAD relaxed 192 structures, and DFT tried 4. In J/m² over the chosen one they had 0.00, 0.02, 0.14, 0.14 in r²SCAN+rVV10, roughly, and 0.00, 0.04, 0.20, 0.22 on PET-MAD."}}, "r²SCAN+rVV10_structure": {"formula": "O99Hf48H3Ti40N30", "cell_A": [[5.221, 0.0, 0.0], [0.0, 15.035, 0.0], [-1.856, -1.493, 30.133]], "only_these_atoms_are_printed": "those from 0.7 Å inside the outermost cations' planes to 3.7 Å outside", "atoms_x_y_z_A": "Ti 3.85 7.99 -2.68; Ti 1.28 6.53 -2.68; Ti 1.23 0.51 -2.64; Ti 3.85 11.03 -2.64; Ti 3.89 5.03 -2.62; Ti 1.29 12.51 -2.60; Ti 3.83 2.02 -2.57; Ti 3.92 14.07 -2.56; Ti 1.30 3.50 -2.54; Ti 1.21 9.47 -2.43; O 2.33 11.16 -1.39; O 1.10 14.08 -1.10; O 3.74 3.88 -0.93; O 1.15 3.89 -0.59; O 3.68 13.78 -0.58; O 1.03 9.21 -0.43; Hf 5.18 7.55 -0.18; Hf 2.44 5.35 -0.14; Hf 2.54 0.33 -0.12; Hf 5.05 2.55 -0.02; Hf 2.77 9.95 0.22; Hf 0.10 12.92 0.25; Hf 2.73 7.52 17.44; Hf 0.12 5.29 17.51; Hf 2.63 12.63 17.55; Hf 2.73 2.65 17.55; Hf 0.11 10.12 17.62; Hf 0.17 0.20 17.64; H 1.20 6.86 18.57; O 3.93 6.31 18.89; O 1.26 1.87 19.00; H 0.74 8.81 19.02; O 1.21 11.24 19.05; O 3.90 0.51 19.11; O 3.87 9.78 19.12; O 1.11 14.05 19.17; O 3.63 3.41 19.24; H 2.45 8.04 19.25; O 1.02 4.77 19.26; O 3.68 12.59 19.27; Ti 1.98 6.54 20.24; Ti 4.73 8.09 20.29; Ti 2.03 9.52 20.29; Ti 2.06 0.50 20.41; Ti 4.66 2.01 20.41; Ti 4.57 4.98 20.44; Ti 4.63 11.12 20.45; Ti 4.65 14.03 20.46; Ti 1.95 3.43 20.46; Ti 1.95 12.56 20.49"}}, "run_times": ["r²SCAN+rVV10 relaxation of the film's bulk crystal in VASP (12 atoms): 678 s on 32 vCPUs (AMD EPYC).", "r²SCAN+rVV10, PBEsol, LDA, RPBE, TASK band edges of the film's bulk crystal in VASP (12 atoms): 100 s on 32 vCPUs (AMD EPYC).", "HSE06 band edges of the film's bulk crystal in VASP (12 atoms): 1,671 s on 32 vCPUs (AMD EPYC).", "r²SCAN+rVV10 Berry phases and PBEsol optical permittivity of the film's bulk crystal in VASP (12 atoms): 1,045 s on 32 vCPUs (AMD EPYC).", "r²SCAN+rVV10 relaxation of an electrode's bulk crystal in VASP (8 atoms): 752 s on 16 vCPUs (AMD EPYC).", "r²SCAN+rVV10 relaxation and single points of a molecule in VASP, 2 runs (2 atoms): 117 to 313 s each on 16 vCPUs (AMD EPYC).", "search for an interface's structure with the learned potential PET-MAD, 4 runs (142 to 148 atoms): 451 to 807 s each on 32 vCPUs (AMD EPYC, Intel Xeon).", "first relaxation of a capacitor with the learned potential PET-MAD, 18 runs (178 to 220 atoms): 16 to 33 s each on 8 vCPUs (AMD EPYC, Intel Xeon).", "r²SCAN+rVV10 relaxation of a capacitor in VASP, with steps from PET-MAD, 19 runs (178 to 220 atoms): 2,510 to 13,438 s each on 32 vCPUs (AMD EPYC, Intel Xeon).", "r²SCAN+rVV10 single point of a capacitor in VASP, with Bader charges by critic2, 3 runs (214 to 220 atoms): 3,100 to 5,623 s each on 32 vCPUs (AMD EPYC, Intel Xeon).", "PBEsol, LDA, RPBE single points of a capacitor in VASP, 3 runs (214 to 220 atoms): 4,585 to 8,331 s each on 32 vCPUs (AMD EPYC).", "PBEsol single point of a capacitor in VASP, 3 runs (214 to 220 atoms): 2,608 to 7,648 s each on 32 vCPUs (AMD EPYC, Intel Xeon).", "r²SCAN+rVV10 single point of a capacitor with spin in VASP, 3 runs (214 to 220 atoms): 3,358 to 7,418 s each on 32 vCPUs (AMD EPYC, Intel Xeon).", "TASK single point of a capacitor in VASP, 3 runs (214 to 220 atoms): 2,353 to 3,202 s each on 32 vCPUs (AMD EPYC, Intel Xeon).", "r²SCAN+rVV10 band edges and Berry phase of a crystal that repeats the film's middle in VASP, 3 runs (12 atoms): 64 to 110 s each on 32 vCPUs (AMD EPYC, Intel Xeon).", "tighter r²SCAN+rVV10 single point of a capacitor with spin in VASP (220 atoms): 8,243 s on 32 vCPUs (Intel Xeon)."]}